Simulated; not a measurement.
{"formula": "NaAsSe2", "space_group": "Pbca", "property": "relaxed structure and ground state", "method": {"name": "PBE+D3", "program": "dft", "in_general": "The crystal is relaxed with density functional theory in a plane-wave PAW code, using PBE+D3, with spin. That is PBE, a GGA functional, with the D3(BJ) correction for dispersion forces. DFT starts from a learned potential's guess (PET-MAD or PET-OMat) where that lies near the starting structure, and from the starting structure too where the guess goes far. A few collinear magnetic orders are tried wherever a moment survives, and the relaxation keeps the starting symmetry unless such an order lowers it. All this is at 0 K, for perfectly ordered crystals, without zero-point energy, spin–orbit coupling or a Hubbard U."}, "values": {"volume_Å3_per_atom": 24.89, "density_g_per_cm3": 4.27, "formation_energy_eV_per_atom": -0.539, "band_gap_eV": 0.96, "least_direct_gap_eV": 1.02, "magnetic_order": "none"}, "structure": {"cell": {"a": 5.747, "b": 23.784, "c": 11.653}, "sites": [["Na", "8c", 0.2209, 0.2512, 0.1233], ["Na", "8c", 0.2414, 0.4984, 0.6244], ["As", "8c", 0.213, 0.6094, 0.8548], ["As", "8c", 0.2457, 0.1417, 0.355], ["Se", "8c", 0.1792, 0.1252, 0.146], ["Se", "8c", 0.2201, 0.2395, 0.3736], ["Se", "8c", 0.2213, 0.125, 0.6457], ["Se", "8c", 0.2415, 0.5117, 0.8745]], "relaxed_in": "PBE+D3", "starting_structure": "a measured one from the Crystallography Open Database", "before_relaxation": {"space_group": "Pbca", "cell": {"a": 5.83, "b": 24.27, "c": 11.82}, "sites": [["Na", "8c", 0.199, 0.2481, 0.1247], ["Na", "8c", 0.2401, 0.5007, 0.6266], ["As", "8c", 0.2122, 0.6122, 0.8565], ["As", "8c", 0.2252, 0.1385, 0.3559], ["Se", "8c", 0.1426, 0.1219, 0.1553], ["Se", "8c", 0.2031, 0.2331, 0.3734], ["Se", "8c", 0.2068, 0.1284, 0.6553], ["Se", "8c", 0.2405, 0.5182, 0.8761]]}}, "measured": ["Measured at an unlisted temperature: a = 5.830 Å, b = 24.270 Å and c = 11.820 Å (Eisenmann and Schäfer, Zeitschrift für anorganische und allgemeine Chemie 456, 87, 1979; COD 1527333). The relaxed volume is 4.8% smaller. In the measured cell, the relaxed fractional coordinates put every atom within 0.26 Å of its measured place."], "notes_on_the_results": {"notes": ["Relaxed NaAsSe₂: space group Pbca, 64 atoms in the primitive cell, 24.89 Å³ per atom, 4.27 g/cm³", "Neighbours: Na1 and Na2 have 6 Se at 2.88 to 3.03 Å [NaSe₆ octahedron, angles 79 to 103°]. As1 and As2 have 3 Se at 2.34 to 2.52 Å [AsSe₃ trigonal pyramid]. Se1 and Se3 have 2 As at 2.49 to 2.52 Å (97 to 98° apart) and 2 Na at 2.96 to 3.03 Å. Se2 and Se4 have 1 As at 2.34 Å and 4 Na at 2.88 to 2.93 Å.", "Formation energy: −0.539 eV per atom, from bcc Na (space group Im-3m), grey As (space group R-3m) and trigonal Se (space group P3_121).", "Magnetism: no moments survive from a start with parallel spins.", "Band gap (PBE+D3): 0.96 eV, indirect, from a point near k = (0.33, 0, 0) to Γ. The least direct gap is 1.02 eV, at Γ. Here k is in the reciprocal axes of the conventional cell."]}, "run_times": {"this_calculation": ["The learned potential PET-MAD, first guess at the structure, which DFT may not use (64 atoms): 12 s on 4 vCPUs (Intel Xeon).", "PBE+D3 single point, 2 runs (64 atoms): 33 s (30 k-points) and 46 s (8 k-points, spin-polarised) on 16 vCPUs (AMD EPYC).", "PBE+D3 relaxation (64 atoms, 8 k-points, 8 steps): 45 s on 16 vCPUs (AMD EPYC).", "PBE+D3 single point with band energies, 3 runs (64 atoms, 8 k-points): from 55 s (bands at 31 k-points) to 93 s (bands at 45 k-points) on 16 vCPUs (AMD EPYC), summing to 3.6 min.", "s-dftd3, D3 dispersion energies at several volumes (64 atoms): 1 s on 4 vCPUs (Intel Xeon).", "Together these used 92 vCPU-minutes."]}}